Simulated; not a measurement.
{"formula": "MgV6O5F19", "space_group": "P1", "property": "orbital make-up of the electronic states", "method": {"name": "r²SCAN+U+rVV10 (U = 1 eV on V), with Löwdin's projections of the states", "program": "our DFT code", "known_error": "In our tests on eleven compounds of Cr to Ni, VASP's U, which acts on other orbitals than our DFT code's, gave the d states 1 to 9 points more of the valence edge, in one made the lowest empty state another band's, and moved the d states' centre up by up to 0.4 eV and the anion's p down by up to 0.6 in the five where those were compared, while another choice of orbitals often changes a share by 10 to 60% of itself."}, "notes": ["Our DFT code projects the states on free atoms' orbitals, made orthogonal by Löwdin's method, and our own script averages over energy, so counts and shares are approximate.", "A shell's centre is the mean energy of the middle 80% of its filled states, over all its element's atoms, and its marks are the means around their 10% and 90% points. Its count includes its share of the bonds, so a formally empty shell has one too.", "What a shell has below the lowest energy that is counted, as in the 2s bands of N, O and F, is left out, so its count can be short.", "Energies are from the valence-band top, and states are counted down to −12 eV. A shell may have gaps between its marks, so its centre is a mean and needn't be a level. Weight in a distant band can pull a mark far out, and the centre too.", "The U lowers the filled states of the shell that it acts on and raises the empty ones, so these figures depend on its size.", "The shares of the highest filled and the lowest empty state are means over any states that are degenerate with them. Those within 0.3 eV can differ, since a flatter band nearby can outweigh that state.", "The rest of the states lies in shells that aren't named, such as most elements' outer s, or in no orbital, as between the atoms. Most metals' empty p shells aren't projected on, so their neighbours' counts and shares take in part of that weight.", "The remaining notes are on the crystal's structure and ground state.", "In our tests on five chlorides and bromides, the gap in r²SCAN with a U was up to 1.5 eV too narrow. We have tested no fluoride, whose gap may be several eV too narrow.", "r²SCAN+U+rVV10 can choose the wrong magnetic order, or give one to a crystal that really has none.", "A U can give moments to a compound with one d electron that really has none, as it does the metal SrVO₃, and VO₂, whose ions really pair."], "caution": "The crystal's structure or ground state is in some doubt; see the notes after the results.", "values": {"filled_shells": {"V 3d": {"electrons_per_atom": 2.7, "centre_eV": -5.26, "lower_mark_eV": -7.0, "upper_mark_eV": -1.4}, "O 2p": {"electrons_per_atom": 4.6, "centre_eV": -4.33, "lower_mark_eV": -6.5, "upper_mark_eV": -2.7}, "F 2p": {"electrons_per_atom": 5.5, "centre_eV": -4.85, "lower_mark_eV": -6.7, "upper_mark_eV": -3.3}}, "shares_within_0.3_eV_of_the_valence_band_top_percent": {"V 3d": 71, "F 2p": 25, "O 2p": 2, "the rest": 2}, "shares_within_0.3_eV_of_the_conduction_band_bottom_percent": {"V 3d": 78, "F 2p": 15, "O 2p": 4, "the rest": 2}, "shares_of_the_highest_filled_state_percent": {"V 3d": 71, "F 2p": 25, "O 2p": 2, "the rest": 2}, "shares_of_the_lowest_empty_state_percent": {"V 3d": 81, "F 2p": 16, "O 2p": 2, "the rest": 2}}, "structure": {"cell": {"a": 5.165, "b": 5.258, "c": 14.379, "alpha": 79.8, "beta": 89.64, "gamma": 88.92}, "sites": [["Mg", "1a", 0.001, 0.013, -0.004], ["V", "1a", 0.2536, 0.3902, 0.8291], ["V", "1a", 0.261, 0.9293, 0.5166], ["V", "1a", 0.2776, 0.6209, 0.2001], ["V", "1a", 0.6918, 0.8704, 0.8254], ["V", "1a", 0.728, 0.4254, 0.5172], ["V", "1a", 0.7475, 0.1524, 0.2039], ["O", "1a", 0.4389, 0.6929, 0.4946], ["O", "1a", 0.4557, 0.0879, 0.8103], ["O", "1a", 0.4614, 0.3719, 0.177], ["O", "1a", 0.5455, 0.5877, 0.8211], ["O", "1a", 0.5565, 0.1901, 0.497], ["F", "1a", 0.0373, 0.2756, 0.547], ["F", "1a", 0.0564, 0.9441, 0.2109], ["F", "1a", 0.0551, 0.6656, 0.8632], ["F", "1a", 0.1439, 0.445, 0.7159], ["F", "1a", 0.1723, 0.087, 0.4047], ["F", "1a", 0.1714, 0.7336, 0.0697], ["F", "1a", 0.2899, 0.2558, 0.9574], ["F", "1a", 0.3168, 0.6057, 0.3223], ["F", "1a", 0.3361, 0.932, 0.6345], ["F", "1a", 0.5601, 0.8683, 0.1742], ["F", "1a", 0.6563, 0.4422, 0.6347], ["F", "1a", 0.6875, 0.0635, 0.3218], ["F", "1a", 0.7019, 0.8286, 0.9569], ["F", "1a", 0.8299, 0.221, 0.0738], ["F", "1a", 0.8276, 0.5696, 0.4054], ["F", "1a", 0.848, 0.9345, 0.7177], ["F", "1a", 0.944, 0.1606, 0.8597], ["F", "1a", 0.9513, 0.4373, 0.2204], ["F", "1a", 0.9566, 0.7817, 0.543]], "relaxed_in": "r²SCAN+U+rVV10 (U = 1 eV on V)", "starting_structure": "a calculated one from the Materials Project"}, "ground_state": {"method": "r²SCAN+U+rVV10", "program": "our DFT code", "energy_above_hull_meV_per_atom": 49, "magnetic_order": "antiferromagnetic"}, "notes_on_the_results": {"notes": ["The remaining notes are on the crystal's structure and ground state.", "Another structure of this formula, one from the Materials Project in space group P1 too but with its atoms arranged differently, lies 10 meV per atom below the crystal.", "The electrons with a U may settle in several states, and this is the lowest that a search found in this cell."]}, "run_times": {"this_property": ["Our DFT code, r²SCAN+U+rVV10 single point with density of states (62 atoms, 54 k-points, 264-point k-mesh for the density of states, spin-polarised): 39 min on 16 vCPUs (AMD EPYC)."]}}